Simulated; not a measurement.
{"formula": "Y2MnCrO6", "space_group": "P2_1/c", "property": "lattice thermal conductivity", "of": {"temperature_K": 600}, "method": {"name": "the phonons' Boltzmann equation with three-phonon, four-phonon and isotope scattering but none by spins, and wave-like tunnelling between branches, on forces from r²SCAN+U", "program": "The DFT code, phono3py 4.13 and FourPhonon 1.3, with our own scripts for the force constants", "known_error": "In our test of r²SCAN near 300 K on 44 crystals that are bonded in three dimensions, it lay typically 13% above single crystals' measured values and 50% above polycrystals', and one in ten was off by a factor of 2. None of those was a metal or a magnet, or held hydrogen."}, "notes": ["The crystal is taken as perfectly ordered, and any mixing of its elements on one kind of site, as in a solid solution, would usually lower the conductivity, and greatly if their masses differ widely.", "The conductivity is a mean over directions, for the perfect lattice as it is at 0 K, whether or not that survives to this temperature.", "The force constants were fitted to the forces in 36 randomly displaced supercells, with Born charges found by perturbation theory with PBEsol+U, on the crystal as relaxed in that, with a U of 2.8 eV on Cr and 3.9 eV on Mn.", "The strongest bonds set the cubic forces' share, which says little of a loosely held atom.", "The carriers' medians are weighted by the heat that each mode carries, and that of the free path needn't be the product of the other two. These medians follow whichever modes still carry the heat, so more scattering can raise them.", "Branches are counted from the lowest at each wavevector.", "The phonons' mesh has 315 wavevectors, and a listed mode's share of the heat is that of all its equivalent wavevectors together. The modes nearest Γ also stand for the longer waves that the mesh misses, so their shares, and those of the lowest frequencies, depend on the mesh.", "Tunnelling between branches is in the conductivity, and is left out of the shares of the heat and of the medians.", "An element's sites are numbered in the order in which the structure lists them.", "The heat capacity and the diffusivity too are the vibrations' alone.", "Wavevectors q are in the reciprocal axes of the conventional cell.", "The remaining notes are on the crystal's structure and ground state.", "In our tests on oxides, the gap in r²SCAN with a U missed measured ones by 0.5 eV on average, and was about as often too wide as too narrow.", "r²SCAN+U can choose the wrong magnetic order, or give one to a crystal that really has none."], "values": {"conductivity_W_per_m_K": 3.8, "conductivity_by_axis_W_per_m_K": {"a": 3.7, "b": 4.0, "c": 3.9}, "isotopically_pure_conductivity_W_per_m_K": 3.8, "conductivity_in_100_nm_grains_W_per_m_K": 3.1, "conductivity_by_axis_within_one_100_nm_grain_W_per_m_K": {"a": 3.1, "b": 3.1, "c": 3.1}, "frequency_below_which_heat_is_carried_in_100_nm_grains_cm-1": {"50%": 89, "90%": 335}, "percent_of_heat_by_the_lowest_three_branches_in_100_nm_grains": 66, "lattice_thermal_diffusivity_mm2_per_s": 1.1, "isochoric_heat_capacity_MJ_per_m3_K": 3.47, "heat_carriers": {"median_free_path_nm": 19, "median_speed_km_per_s": 3.6, "median_lifetime_ps": 5.0, "percent_of_heat_capacity_that_carries_half_the_heat": 0.53}, "frequency_below_which_heat_is_carried_cm-1": {"50%": 80, "90%": 287}, "percent_of_heat_by_frequency_cm-1": {"0 to 50": 21, "50 to 100": 45, "100 to 150": 12, "150 to 200": 5, "200 to 250": 4, "250 to 300": 3, "300 to 350": 2, "350 to 400": 2, "400 to 450": 2, "over 450": 4}, "percent_of_heat_by_branch": {"1": 22, "2": 24, "3": 27, "4": 2, "5": 2, "6": 1, "7 to 60": 22}, "modes_that_carry_the_most_heat": [{"branch": 3, "at": "q = (0, 1/9, 0)", "equivalent_wavevectors": 2, "frequency_cm-1": 51, "speed_km_per_s": 7.1, "lifetime_ps": 20, "percent_of_heat": 5.5}, {"branch": 3, "at": "q = (0, 0, 1/7)", "equivalent_wavevectors": 2, "frequency_cm-1": 60, "speed_km_per_s": 6.8, "lifetime_ps": 12, "percent_of_heat": 4.0}, {"branch": 3, "at": "q = (1/5, 1/9, 0)", "equivalent_wavevectors": 4, "frequency_cm-1": 81, "speed_km_per_s": 6.6, "lifetime_ps": 5.5, "percent_of_heat": 2.9}, {"branch": 3, "at": "q = (0, 1/9, 1/7)", "equivalent_wavevectors": 4, "frequency_cm-1": 80, "speed_km_per_s": 6.8, "lifetime_ps": 5.2, "percent_of_heat": 2.8}, {"branch": 1, "at": "q = (0, 1/9, 1/7)", "equivalent_wavevectors": 4, "frequency_cm-1": 41, "speed_km_per_s": 3.6, "lifetime_ps": 18, "percent_of_heat": 2.8}, {"branch": 3, "at": "q = (1/5, 0, 0)", "equivalent_wavevectors": 2, "frequency_cm-1": 63, "speed_km_per_s": 6.7, "lifetime_ps": 7.4, "percent_of_heat": 2.6}, {"branch": 2, "at": "q = (0, 0, 1/7)", "equivalent_wavevectors": 2, "frequency_cm-1": 38, "speed_km_per_s": 4.4, "lifetime_ps": 17, "percent_of_heat": 2.5}, {"branch": 2, "at": "q = (0, 1/9, 1/7)", "equivalent_wavevectors": 4, "frequency_cm-1": 47, "speed_km_per_s": 4.1, "lifetime_ps": 11, "percent_of_heat": 2.1}], "heat_capacity_weighted_anharmonic_linewidth_percent_of_frequency": 3.4, "cubic_forces_at_classical_thermal_displacements_percent_of_harmonic": 19, "four_phonon_percent_of_heat_carrying_phonons_scattering": 9, "tunnelling_percent_of_conductivity": 18}, "structure": {"cell": {"a": 7.511, "b": 5.257, "c": 5.641, "beta": 90.42}, "sites": [["Y", "4e", 0.2503, 0.0184, 0.4263], ["Mn", "2a", 0, 0, 0], ["Cr", "2b", 0.5, 0, 0], ["O", "4e", 0.0549, 0.203, 0.6792], ["O", "4e", 0.2506, 0.6108, 0.5373], ["O", "4e", 0.4448, 0.193, 0.698]], "relaxed_in": "r²SCAN+U (U = 1.7 eV on Mn and 1 eV on Cr)", "starting_structure": "a calculated one from the Materials Project"}, "ground_state": {"method": "r²SCAN+U", "program": "dft", "energy_above_hull_meV_per_atom": 9, "magnetic_order": "antiferromagnetic"}, "notes_on_the_results": {"notes": ["The forces are those of the antiferromagnetic state that was calculated, at 0 K. Its spins or orbitals then have less symmetry than the crystal, so the fit averages the force constants over their domains, and misses the harmonic forces by 0.6%. Heat that the spins carry is left out, and so is their scattering of phonons. That scattering would lower the lattice's part, above all where the spins are disordered. In our test at 300 K, MnF₂, MnO and MnTe, and NiO and Fe₂O₃ with a U, came out at 0.7 to 1.4 times their measured conductivities, but Cr₂O₃ at 3.4 times.", "The conductivity would be 9% higher without four-phonon scattering, and unchanged in the relaxation-time approximation.", "Our own correction for the longest sound waves, which phono3py's mesh samples poorly, gives 14% of the conductivity.", "The grains' walls are taken to scatter every phonon. The conductivity in grains includes 0.69 W/(m K) of tunnelling, which was calculated again with the walls' scattering added to the modes' widths. The values by axis within one grain include tunnelling.", "Tunnelling isn't calculated again for the mean values without four-phonon scattering and with one isotope of each element, but is held at 0.69 W/(m K).", "By the fitted force constants, the lowest optical mode at Γ is 108 cm⁻¹, with 72% of its kinetic energy on Y and 14% on O; and the lowest mode of the waves that double the cell, at q = (1/2, 0, 0), is 82 cm⁻¹, moving the atoms mostly along b, with 54% of its kinetic energy on Y, 23% on O (15% on O3) and 23% on Cr. A mode can be low because its atoms are heavy, so these shares needn't show which atom is held most loosely.", "A separate calculation of its harmonic spectrum, by frozen waves, found no imaginary mode at its own wavevectors."]}, "run_times": {"this_property": ["Drawing of randomly displaced supercells: 3 s on 4 vCPUs (Intel Xeon).", "r²SCAN+U single point, 40 runs (spin-polarised): from 54 s (120 atoms, 4 k-points) to 6.3 min (200 atoms, 8 k-points) on 16 vCPUs (AMD EPYC), summing to 1.9 h.", "PBEsol+U single point, 3 runs (40 atoms, spin-polarised): from 21 s (24 k-points) to 74 s (100 k-points) on 16 vCPUs, summing to 2.0 min.", "PBEsol+U search for the lowest filling of the orbitals (40 atoms, 9 k-points, spin-polarised, light settings): 47 s on 4 vCPUs (AMD EPYC).", "PBEsol+U relaxation (40 atoms, 24 k-points, spin-polarised, 7 steps): 54 s on 16 vCPUs (AMD EPYC).", "PBEsol+U single point with band energies, 2 runs (40 atoms, 100 k-points, spin-polarised): 90 s (bands at 34 k-points) and 2.1 min (bands at 57 k-points) on 16 vCPUs (AMD EPYC).", "PBEsol+U DFPT permittivity and Born charges with their ground state (40 atoms, 60 k-points, 320-point k-mesh for the field's response in a reduced basis, spin-polarised): 16 min on 32 vCPUs (Intel Xeon).", "phono3py and FourPhonon, phonon Boltzmann transport with three-phonon scattering and randomly sampled four-phonon processes, after a fit of force constants to given forces (20 atoms, 315 three-phonon q-points): 4.0 min on 16 vCPUs (Intel Xeon).", "Together these used 42 vCPU-hours."]}}